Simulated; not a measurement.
{"formula": "ZnInBi", "space_group": "F-43m", "property": "band gap", "method": {"name": "HSE06, without phonons or spin–orbit coupling, but for the values that name the coupling", "program": "dft", "known_error": "In our tests HSE06 closed several narrow gaps, of up to 0.3 eV, and an optical one of 0.75 eV. A zero can also be false where the real crystal has a lower symmetry."}, "caution": "The crystal's structure or ground state is in some doubt; see the notes after the results.", "structure": {"cell": {"a": 6.797}, "sites": [["Zn", "4a", 0, 0, 0], ["In", "4c", 0.25, 0.25, 0.25], ["Bi", "4d", 0.75, 0.75, 0.75]], "relaxed_in": "r²SCAN+rVV10", "starting_structure": "a calculated one from the Alexandria database"}, "values": {"band_gap_eV": 0.0, "band_gap_with_spin_orbit_eV": 0.0}, "ground_state": {"method": "r²SCAN+rVV10", "program": "dft", "energy_above_hull_meV_per_atom": 110, "band_gap_eV": 0.0, "band_gap_with_spin_orbit_eV": 0.0, "magnetic_order": "none"}, "notes_on_the_results": {"notes": ["The valence and conduction bands overlap, by at least 0.13 eV.", "When HSE06 is made self-consistent with spin–orbit coupling, any gap is still under 0.05 eV.", "The remaining notes are on the crystal's structure and ground state.", "The ground state's bands, in r²SCAN+rVV10, touch or overlap only slightly, and that functional can close a real gap."]}, "run_times": {"this_property": ["HSE06 single point with band energies (3 atoms, 6×6×6 k-mesh, bands at 11 k-points): 12 s on 16 vCPUs (AMD EPYC).", "HSE06+SOC single point with band energies (3 atoms, 6×6×6 k-mesh, bands at 3 k-points): 47 s on 16 vCPUs (AMD EPYC).", "Together these used 16 vCPU-minutes."]}}